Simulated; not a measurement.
{"title": "Later ligand exchange, on amorphous SiO₂ with 4.1 OH per nm²: first AlH₃(NEtMe₂) binds at O–H and loses H as H₂; and in this step the grafted group loses H as H₂ to another O–H", "sort": "later ligand exchange", "process": "Steps of this sort occur in a precursor's half-cycle of atomic layer deposition. These molecules and this surface are one of many combinations that were calculated for comparison, and need not be a working process.", "equation": "O–H* + O–AlH₂(NEtMe₂)* → (O)₂AlH(NEtMe₂)* + H₂", "notation": "A star marks what is bound to the surface. The atoms before a grafted atom count the surface's hydrogens that its ligands have taken, and it may be bonded to more. NEtMe₂ is ethyldimethylamine.", "surface": "amorphous SiO₂ with 4.1 OH per nm², carrying the product of O–H* + AlH₃(NEtMe₂) → O–AlH₂(NEtMe₂)* + H₂. Its Al atom is bonded to one O of the face's own", "molecules": ["AlH₃(NEtMe₂), (ethyldimethylamine)trihydridoaluminium (DMEAA)", "H₂, hydrogen"], "series": [{"series": "on several surfaces: first AlH₃(NEtMe₂) binds at X–H and loses H as H₂; and in this step the grafted group loses H as H₂ to another X–H", "what_changes": "the surface", "here": "amorphous SiO₂ with 4.1 OH per nm²"}, {"series": "on amorphous SiO₂ with 4.1 OH per nm²: first a precursor of Al binds at O–H and loses H as H₂; and in this step the grafted group loses H as H₂ to another O–H", "what_changes": "the rest of the precursor", "here": "AlH₃(NEtMe₂)"}], "method": {"slab": "The slab was cut from a glass that the learned potential PET-MAD-S 1.6 quenched from the melt, and that r²SCAN+rVV10 relaxed to zero stress. Its lower part is held, and the cut bonds there are capped with H or OH. That potential chose which silanols to condense, and annealed the top, and r²SCAN+rVV10 then chose among several forms. This is one patch of 1.5 nm² of one glass, whose sites differ from each other and from other patches'. It has strained small rings, and hollows about 5 Å deep. The first exchange was kept to silanols with another Si's within 3.2 Å, so that a second is in reach. For this record DFT relaxed all but the 34 held atoms of the slab's 119 (AlSi₂₉C₄H₂₄NO₆₀), in a periodic cell of 12.05 by 12.04 Å at 91° (1.45 nm²) that is 27.5 Å high. Any DFT that went into making the slab beforehand, as for its lattice constants, was done in our DFT code, another plane-wave PAW code.", "dft": "Plane-wave PAW DFT in VASP 6.6.1, with a cutoff of 500 eV, the Γ point alone, Gaussian smearing of 0.01 eV and a dipole correction. Each gas is one molecule in a box, at the same cutoff. The PAW datasets are VASP's Al, C_GW_new, H_GW, N_GW_new, O_GW_new and Si, whose projectors are applied in real space on slabs. Structures were converged on r²SCAN+rVV10's own forces, to 0.03 eV/Å unless a doubt says otherwise, by our optimiser, in which a learned potential only chooses the next point. Each energy is then a single point from a fresh start, with its total moment held at a whole number. Where a closed shell on a slab had orbitals that polarise easily, or a narrow gap, a start with opposed moments was tried too, and a triplet if that won, if the gap was narrow or, in r²SCAN+rVV10, if one atom had filled and empty levels close together. A molecule with a small gap was tried at other total moments. Other methods began from r²SCAN+rVV10's moments, and on a slab kept an open shell's total. The lowest state is given, and that search can miss a lower one. The values in HSE06-D3(BJ), rev-vdW-DF2 and RPBE are such single points on r²SCAN+rVV10's structures, and not those methods' own minima or saddles. RPBE has no dispersion term, so can put a state that dispersion binds, as it does a large adsorbed molecule, far too high. Short launches in RPBE start each run, seed its spins, and print the charges of r²SCAN+rVV10's orbitals, which they then hold still. Their energies and forces, of which VASP can warn, aren't used.", "search": "Paths were searched with the potential PET-MAD (PET-MAD-S 1.6, learned from r²SCAN without spin), with D3(BJ) added. From 10 choices of reacting atoms it relaxed 268 poses with the bonds half made, tried to climb from 34 of them to saddles, and drove the bonds from 20 other starts, and found 46 paths, repeats included. The choices were of these sorts: at an OH bonded to one Si, with that group's own hydrogen; at an OH bonded to one Si, with the proton of a neighbour, an OH bonded to one Si. A second learned potential made 185 further searches for saddles. The path that is given began as the second potential's proposal. 8 of the lowest paths were then tried in DFT. The record gives one that runs downhill from the gas if there is one, and otherwise the lowest, preferring those without side reactions. Each saddle has a negative curvature in DFT, and was followed down on both sides. A lower path, or another reaction altogether, may exist.", "zero_point_terms": "They are harmonic, from the vibrations of 11 atoms at and around the reacting bonds, with all the others held. Each is for r²SCAN+rVV10's own states, and needn't suit a method whose value is between others. DFT's are from central differences of 0.03 Å, which soften the turning of an X–H, so that a free H₂'s or HF's reads up to about 200i cm⁻¹. "}, "known_errors": ["This sort of step missed our check against measurements. Against 4 measured apparent activation energies, of silanes with silica's OH and of water with Al–CH₃, with zero-point terms added, r²SCAN+rVV10 was off by 0.27 eV on average (31% of their mean size), and too low in 2. On the same structures the error was 0.26 eV (30%) in HSE06-D3(BJ), 0.28 eV (33%) in rev-vdW-DF2, 0.48 eV (56%) in RPBE. Of 5 differences over 0.3 eV between those cases, r²SCAN+rVV10 had the right sign in 3, and was off by 0.45 eV (55%) on average. One reference was measured in supercritical CO₂, and one is our slope through two measured rates. No barrier of a metal precursor, or on a nitride, was checked. As a rough test of energies, one molecule's ligand exchanges in r²SCAN+rVV10 released this share of a whole cycle's measured heat, which includes the film's condensation: 72% for Al₂O₃. These checks, and any counts of repeated searches, are from calculations in our DFT code, another code. On our DFT code's structures for 81 cases, VASP's barriers and energies differed from that code's by a mean 0.016 eV in r²SCAN+rVV10 (1.4% of their mean size), by 0.009 eV or less in HSE06-D3(BJ) and RPBE (under 1%), and by 0.031 eV in rev-vdW-DF2 (3%). In the 38 quickest of 64 cases that were repeated whole, r²SCAN+rVV10's values differed by a median 0.013 eV (1%). But three of those searches ended with another path or site, and had values up to fourfold, or 1.5 eV, apart.", "In 97 random steps of this kind, searched with one potential, a second search with twice the tries found a path more than 0.1 eV lower, or one with no barrier, in 16, where barriers averaged 0.9 eV. Three slower ones hadn't ended, and neither search can find a mechanism that wasn't among its routes.", "In our DFT code, a finer k-mesh moved barriers and reaction energies by under 0.01 eV on average (under 1%), and by 0.17 eV at most.", "Energies are electronic ones, extrapolated to no smearing, with no zero-point, thermal or entropy terms and no spin–orbit coupling. They hold for this slab and coverage, and the slab's size wasn't varied for this case."], "doubts": ["Some of these results are doubtful; see the notes after them."], "reacting_bonds": {"site_and_mechanism": "at an OH bonded to one Si, with the proton of a neighbour, an OH bonded to one Si", "bonds_to_form": ["H99–H102", "Al101–O96"], "bonds_to_break": ["O98–H99", "Al101–H102"], "pairs_that_the_search_drew_together": ["H97–O98"], "bonds_free_to_break_or_stay": ["O96–H97"]}, "outcome": "One saddle was found on the path.", "values": [{"quantity": "barrier", "definition": "The energy of the saddle less that of the surface before the step. The path itself starts 0.27 eV above the latter, and no barrier between those two was calculated.", "eV": {"r²SCAN+rVV10": 0.63, "HSE06-D3(BJ)": 0.84, "rev-vdW-DF2": 0.68, "RPBE": 0.54}, "agreement": "The slab's 3 methods with dispersion span 0.21 eV, or 33% of r²SCAN+rVV10's value.", "zero_point_term_to_add_eV": {"r²SCAN+rVV10": -0.14}}, {"quantity": "reverse barrier", "definition": "The energy of the saddle less that of the path's end.", "eV": {"r²SCAN+rVV10": 0.96, "HSE06-D3(BJ)": 0.92, "rev-vdW-DF2": 0.9, "RPBE": 0.69}, "agreement": "The slab's 3 methods with dispersion span 0.06 eV, or 6% of r²SCAN+rVV10's value.", "zero_point_term_to_add_eV": {"r²SCAN+rVV10": -0.05}}, {"quantity": "reaction energy", "definition": "The energy of the products apart less that of the surface before the step. It's negative where the step releases energy. The surface after was relaxed from this path's end, and may not be in its lowest form.", "eV": {"r²SCAN+rVV10": -0.39, "HSE06-D3(BJ)": -0.19, "rev-vdW-DF2": -0.33, "RPBE": -0.6}, "agreement": "The slab's 3 methods with dispersion agree on the sign, and span 0.20 eV, or 51% of r²SCAN+rVV10's value. RPBE, without dispersion, has the same sign as r²SCAN+rVV10.", "zero_point_term_to_add_eV": {"r²SCAN+rVV10": -0.2}}, {"quantity": "reaction energy to the lowest product found", "definition": "The same equation's energy, to the lowest product of a separate search over sites and conformers, which a learned potential proposed and DFT relaxed. No path to that product was calculated. This case's series take this value. Its route or site, before it relaxed: at an OH bonded to one Si, with that group's own hydrogen. In it O96 is bonded to Si72 and Al101; Al101 is bonded to H102, O100, O96 and N106.", "eV": {"r²SCAN+rVV10": -0.89, "HSE06-D3(BJ)": -0.68, "rev-vdW-DF2": -0.78, "RPBE": -1.02}, "agreement": "The slab's 3 methods with dispersion agree on the sign, and span 0.21 eV, or 24% of r²SCAN+rVV10's value. RPBE, without dispersion, has the same sign as r²SCAN+rVV10."}, {"quantity": "reaction energy before anything leaves", "definition": "The energy of the path's end less that of the surface before the step.", "eV": {"r²SCAN+rVV10": -0.32, "HSE06-D3(BJ)": -0.09, "rev-vdW-DF2": -0.22, "RPBE": -0.15}, "agreement": "The slab's 3 methods with dispersion agree on the sign, and span 0.23 eV, or 72% of r²SCAN+rVV10's value. RPBE, without dispersion, has the same sign as r²SCAN+rVV10.", "zero_point_term_to_add_eV": {"r²SCAN+rVV10": -0.09}}, {"quantity": "desorption energy of what leaves", "definition": "The energy of the products apart less that of the path's end. It includes the surface's relaxation afterwards, and no barrier to it was searched for.", "eV": {"r²SCAN+rVV10": -0.07, "HSE06-D3(BJ)": -0.1, "rev-vdW-DF2": -0.11, "RPBE": -0.45}, "agreement": "The slab's 3 methods with dispersion agree on the sign, and span 0.04 eV. RPBE, without dispersion, has the same sign as r²SCAN+rVV10.", "zero_point_term_to_add_eV": {"r²SCAN+rVV10": -0.11}}], "rate_constants": {"about": "log₁₀ of rates in s⁻¹ over one saddle at one site, by harmonic transition-state theory. Each takes its method's energies, and r²SCAN+rVV10's quantum vibrations of the atoms that the zero-point terms cover, with those under 50 cm⁻¹ raised to that. The spread is that of the methods with dispersion. It isn't the whole error, since tunnelling, other paths, anharmonic motion and the other atoms' entropy are left out. None is given where a barrier is too low for the theory, or from a molecule that the method binds by under 3kT. They haven't been checked against measurements, and aren't rates of growth or etching.", "tables": [{"of": "From the surface before the step over the saddle.", "rates": [{"celsius": 100, "log10_per_second": {"r²SCAN+rVV10": 5.7, "HSE06-D3(BJ)": 3.0, "rev-vdW-DF2": 5.1, "RPBE": 7.1}, "spread_in_decades": 2.7}, {"celsius": 200, "log10_per_second": {"r²SCAN+rVV10": 7.1, "HSE06-D3(BJ)": 5.0, "rev-vdW-DF2": 6.6, "RPBE": 8.2}, "spread_in_decades": 2.1}, {"celsius": 300, "log10_per_second": {"r²SCAN+rVV10": 8.0, "HSE06-D3(BJ)": 6.2, "rev-vdW-DF2": 7.6, "RPBE": 8.9}, "spread_in_decades": 1.8}, {"celsius": 400, "log10_per_second": {"r²SCAN+rVV10": 8.6, "HSE06-D3(BJ)": 7.1, "rev-vdW-DF2": 8.3, "RPBE": 9.4}, "spread_in_decades": 1.5}]}]}, "notes": ["HSE06-D3(BJ)'s exact exchange is on VASP's coarser grid (PRECFOCK = Fast). "], "states": {"about": "All of these are r²SCAN+rVV10's, unless a key names another method. An atom's number is its place in the cell, and a bonded neighbour is any atom within about 1.3 times the sum of the covalent radii, which at a saddle can be a mere contact. Energies count from the surface before the step, with any arriving gas far away. An imaginary wavenumber is from DFT's curvature along a direction that the optimiser's model gave, so its size is roughly a lower limit. Stiff vibrations are the harmonic ones above 1300 cm⁻¹, of the atoms around the reacting bonds alone. A slab's gap and edges are those of the whole thin slab at its k-points, surface states and underside included, so they aren't the material's own. Where a molecule has no bound empty level, its LUMO is a state of its box. The dipole is the whole cell's, and is positive where its positive end is on top. Bader's charges are from VASP's smooth valence density, in basins that critic2 found, and in tests lay up to 0.23 e from those of our DFT code (about 6% of Si's, and 10% of H's). ", "in_order": [{"state": "the surface before the step", "is": "a minimum", "energy_eV": 0.0, "lengths_Å": {"H99–H102": 3.92, "Al101–O96": 3.95, "O98–H99": 0.98, "Al101–H102": 1.61, "H97–O98": 3.02, "O96–H97": 0.97}, "stiff_vibrations_per_cm": [1828, 1923, 3424, 3575], "bonded_neighbours_Å": {"O96": "H97 0.97, Si72 1.63", "H97": "O96 0.97", "O98": "H99 0.98, Si74 1.60", "H99": "O98 0.98", "Al101": "H103 1.58, H102 1.61, O100 1.76, N106 2.01", "H102": "Al101 1.61"}, "bader_charges_e": {"O96": -1.49, "H97": 0.69, "O98": -1.5, "H99": 0.7, "Al101": 2.32, "H102": -0.72}, "gap_eV": {"r²SCAN+rVV10": 5.4, "HSE06-D3(BJ)": 6.22}, "band_edges_from_the_vacuum_eV": {"r²SCAN+rVV10": {"highest_filled": -7.3, "lowest_empty": -1.89}, "HSE06-D3(BJ)": {"highest_filled": -7.87, "lowest_empty": -1.66}}, "dipole_e_Å": -0.49}, {"state": "the path's start", "is": "a minimum", "energy_eV": 0.27, "lengths_Å": {"H99–H102": 1.43, "Al101–O96": 2.17, "O98–H99": 1.0, "Al101–H102": 1.63, "H97–O98": 1.72, "O96–H97": 0.98}}, {"state": "the saddle", "is": "a saddle", "energy_eV": 0.63, "lengths_Å": {"H99–H102": 0.91, "Al101–O96": 1.94, "O98–H99": 1.33, "Al101–H102": 1.77, "H97–O98": 1.25, "O96–H97": 1.16}, "angles_deg": {"O98–H99–H102": 171, "Al101–H102–H99": 111, "H102–Al101–O96": 87, "H97–O96–Al101": 107}, "imaginary_wavenumber_per_cm": 901, "stiff_vibrations_per_cm": [1487, 1658, 1887, 2329], "bonded_neighbours_Å": {"O96": "H97 1.16, Si72 1.63, Al101 1.94", "H97": "O96 1.16, O98 1.25", "O98": "H97 1.25, Si74 1.60", "H99": "H102 0.91", "Al101": "H103 1.59, H102 1.77, O100 1.75, O96 1.94, N106 2.11", "H102": "H99 0.91, Al101 1.77"}, "bader_charges_e": {"O96": -1.57, "H97": 0.67, "O98": -1.43, "H99": 0.42, "Al101": 2.38, "H102": -0.5}, "gap_eV": {"r²SCAN+rVV10": 5.33, "HSE06-D3(BJ)": 6.16}, "dipole_e_Å": 0.11}, {"state": "the path's end", "is": "a minimum", "energy_eV": -0.32, "lengths_Å": {"H99–H102": 0.74, "Al101–O96": 1.77, "O98–H99": 3.45, "Al101–H102": 3.21, "H97–O98": 0.99, "O96–H97": 1.65}, "stiff_vibrations_per_cm": [1910, 3198, 4363], "bonded_neighbours_Å": {"O96": "Si72 1.62, Al101 1.77", "H97": "O98 0.99", "O98": "H97 0.99, Si74 1.60", "H99": "H102 0.74", "Al101": "H103 1.59, O100 1.75, O96 1.77, N106 1.98", "H102": "H99 0.74"}, "bader_charges_e": {"O96": -1.61, "H97": 0.74, "O98": -1.55, "H99": -0.03, "Al101": 2.39, "H102": 0.03}, "gap_eV": {"r²SCAN+rVV10": 5.66, "HSE06-D3(BJ)": 6.48}, "dipole_e_Å": 0.23}, {"state": "the surface after the step", "is": "a minimum", "lengths_Å": {"Al101–O96": 1.77, "H97–O98": 0.99, "O96–H97": 1.64}, "stiff_vibrations_per_cm": [1911, 3191], "bonded_neighbours_Å": {"O96": "Si72 1.62, Al101 1.77", "H97": "O98 0.99", "O98": "H97 0.99, Si74 1.60", "Al101": "H103 1.59, O100 1.75, O96 1.77, N106 1.97"}, "bader_charges_e": {"O96": -1.61, "H97": 0.7, "O98": -1.51, "Al101": 2.39}, "gap_eV": {"r²SCAN+rVV10": 5.64, "HSE06-D3(BJ)": 6.46}, "band_edges_from_the_vacuum_eV": {"r²SCAN+rVV10": {"highest_filled": -6.65, "lowest_empty": -1.01}, "HSE06-D3(BJ)": {"highest_filled": -7.29, "lowest_empty": -0.83}}, "dipole_e_Å": 0.24}, {"state": "the leaving gas", "is": "a molecule of H₂", "lengths_Å": {"H99–H102": 0.74}, "stiff_vibrations_per_cm": [4381], "bonded_neighbours_Å": {"H99": "H102 0.74", "H102": "H99 0.74"}, "bader_charges_e": {"H99": 0.02, "H102": -0.02}, "homo_lumo_gap_eV": {"r²SCAN+rVV10": 10.86, "HSE06-D3(BJ)": 11.46}}]}, "structures": {"about": "Positions in Å of the reacting groups and the atoms that hold them, with the vacuum along +z. The slab is periodic in its plane, so two bonded atoms may be printed a cell apart. The minima and saddles are r²SCAN+rVV10's.", "the path's start": "Si72 8.27 6.50 14.72; Si74 7.44 1.83 14.85; O96 8.48 5.15 15.63; H97 7.82 4.43 15.67; O98 7.42 2.82 16.12; H99 8.27 2.88 16.65; O100 11.19 5.38 15.85; Al101 10.06 4.84 17.09; H102 9.56 3.28 17.10; H103 9.41 5.90 18.08; N106 11.62 4.34 18.38", "the saddle": "Si72 8.27 6.43 14.72; Si74 7.44 1.89 14.83; O96 8.51 5.08 15.61; H97 7.86 4.12 15.69; O98 7.53 2.97 16.02; H99 8.69 3.04 16.68; O100 11.17 5.45 15.93; Al101 9.87 4.94 16.98; H102 9.50 3.21 17.05; H103 9.17 5.87 18.07; N106 11.28 4.26 18.40", "the path's end": "Si72 8.23 6.59 14.77; Si74 7.45 1.94 14.84; O96 8.34 5.38 15.85; H97 7.63 3.89 15.91; O98 7.39 2.94 16.08; H99 9.67 4.23 13.84; O100 11.12 5.62 16.13; Al101 9.63 5.63 17.05; H102 10.22 4.06 14.31; H103 9.37 6.86 18.01; N106 9.78 4.16 18.36"}, "notes_on_the_results": {"doubts": ["The products apart lie below the path's end, so the surface or the molecule has rearranged, and the desorption energy is no plain binding energy."]}, "run_times": ["search for the lowest product with the learned potential PET-MAD and D3(BJ), 2 runs (119 to 121 atoms): 435 to 1,015 s each on 16 vCPUs (AMD EPYC, Intel Xeon).", "first guesses at the step's saddles with the learned potential PET-MAD and D3(BJ), 2 runs (119 to 121 atoms): 487 to 992 s each on 16 vCPUs (AMD EPYC).", "relaxations with a learned potential, and not DFT, 2 runs (117 to 119 atoms): 29 to 48 s each on one shared H100.", "checks of the proposed structures with the learned potential PET-MAD and D3(BJ), 3 runs (119 to 121 atoms): 74 to 129 s each on 8 vCPUs (AMD EPYC, Intel Xeon).", "r²SCAN+rVV10 relaxation in VASP, with the learned potential PET-MAD choosing the steps, 11 runs (101 to 119 atoms): 232 to 466 s each on 32 vCPUs (AMD EPYC, Intel Xeon).", "r²SCAN+rVV10 single point in VASP, after a rough start in RPBE, 14 runs (101 to 119 atoms): 217 to 357 s each on 32 vCPUs (AMD EPYC, Intel Xeon).", "r²SCAN+rVV10 relaxation of a molecule in VASP, with the learned potential PET-MAD choosing the steps, 2 runs (2 to 20 atoms): 53 to 1,110 s each on 8 vCPUs (AMD EPYC).", "r²SCAN+rVV10 single point of a molecule in VASP, after a rough start in RPBE, 2 runs (2 to 20 atoms): 94 to 174 s each on 8 vCPUs (AMD EPYC).", "search for the step's paths with the learned potential PET-MAD and D3(BJ) (119 atoms): 4,660 s on 16 vCPUs (Intel Xeon).", "searches for saddles and their ends with a learned potential, and not DFT, 3 runs (119 atoms): 29 to 231 s each on one shared H100.", "turning groups about their bonds, with no energies: 2 s on 4 vCPUs (Intel Xeon).", "r²SCAN+rVV10 search for saddles and their ends in VASP, with the learned potential PET-MAD choosing the steps (119 atoms): 8,727 s on 32 vCPUs (AMD EPYC).", "rev-vdW-DF2 single point in VASP, after a rough start in RPBE, 5 runs (117 to 119 atoms): 210 to 263 s each on 16 vCPUs (AMD EPYC, Intel Xeon).", "RPBE single point in VASP, after a rough start in RPBE, 5 runs (117 to 119 atoms): 139 to 237 s each on 16 vCPUs (AMD EPYC, Intel Xeon).", "HSE06-D3(BJ) single point in VASP, after a rough start in RPBE, 5 runs (117 to 119 atoms): 399 to 674 s each on 32 vCPUs (AMD EPYC, Intel Xeon).", "rev-vdW-DF2 single point of a molecule in VASP, after a rough start in RPBE (2 atoms): 28 s on 8 vCPUs (AMD EPYC).", "RPBE single point of a molecule in VASP, after a rough start in RPBE (2 atoms): 13 s on 8 vCPUs (AMD EPYC).", "HSE06-D3(BJ) single point of a molecule in VASP, after a rough start in RPBE (2 atoms): 17 s on 8 vCPUs (AMD EPYC).", "r²SCAN+rVV10 force constants by finite differences in VASP, 4 runs (117 to 119 atoms): 3,640 to 4,995 s each on 32 vCPUs (AMD EPYC, Intel Xeon).", "r²SCAN+rVV10 force constants by finite differences in VASP (2 atoms): 178 s on 8 vCPUs (AMD EPYC)."]}